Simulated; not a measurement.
{"formula": "Co3Ga2Ge", "space_group": "Cmmm", "property": "Bader charges", "method": {"name": "r²SCAN, with Bader's analysis of the density", "program": "our DFT code", "known_error": "In our tests on over 100 crystals, our DFT code's and VASP's mean charges of an element differed by 0.01 e in the median, and by about 0.3 e at most, in perchlorates, where our DFT code's match a calculation with all the electrons."}, "notes": ["Sites are numbered by element in the order of the structure's list, and are given only where an element's atoms differ by 0.05 e or more.", "A Bader charge is not an oxidation state: in a salt it's usually smaller, and in an alloy it also counts how the atoms share the space.", "Our own script averages the atoms' charges, and gives any maximum of the density on a bond between two like atoms of a non-metal or metalloid to those atoms.", "Electrons between the atoms, as in an electride, count as an atom's unless the density has a maximum there.", "The remaining notes are on the crystal's structure and ground state.", "r²SCAN puts the magnetic metals Cr, Fe and Co too low in energy beside many of their compounds, so one that has been made can seem unstable, most of all where that element is among its competing phases.", "r²SCAN can give a metal moments that are too large, or that the real one lacks, and can choose the wrong order."], "values": {"mean_charges_e": {"Co": -0.27, "Ga": 0.37, "Ge": 0.07}, "charges_of_unlike_sites_e": {"Co1": -0.22, "Co2": -0.29}, "mean_basin_volumes_Å3": {"Co": 11.6, "Ga": 11.4, "Ge": 12.7}}, "structure": {"cell": {"a": 4.045, "b": 12.151, "c": 2.857}, "sites": [["Co", "2a", 0, 0, 0], ["Co", "4i", 0, 0.3396, 0], ["Ga", "4j", 0, 0.1706, 0.5], ["Ge", "2c", 0.5, 0, 0.5]], "relaxed_in": "r²SCAN", "starting_structure": "a calculated one from the Alexandria database"}, "ground_state": {"method": "r²SCAN", "program": "our DFT code", "energy_above_hull_meV_per_atom": 56, "magnetic_order": "ferromagnetic"}, "run_times": {"this_property": ["Our DFT code, r²SCAN single point with Bader charges (6 atoms, 1,152 k-points, spin-polarised): 96 s on 4 vCPUs (AMD EPYC)."]}}